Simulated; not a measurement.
{"formula": "HfGeS3", "space_group": "Pnma", "property": "large polarons", "method": {"name": "r²SCAN+rVV10, by Fröhlich's model and Feynman's solution of it, from the band masses, the Born charges and the vibrations at Γ, with the response to a field in r²SCAN", "program": "dft", "known_error": "In our tests on six simple semiconductors and halides, the electrons' coupling lay within 20% of the value that follows from measurements in five (listed by Devreese, arXiv:cond-mat/0004497) and was half of it in CuCl (whose measured phonon we took from memory), and holes, edges of d or f bands and compounds of Pb, Bi or Po weren't tested."}, "notes": ["Spin–orbit coupling is left out. Where an edge is made of the levels of Hf, other than s levels, it can change that carrier's mass severalfold, and the other values change with the mass.", "Masses are in electron masses, at the polar phonons' energy from each band edge, and α is the Fröhlich coupling. The model leaves out short-range forces, which can trap a carrier whatever its α.", "Here k is in the reciprocal vectors of the cell that is given.", "The remaining notes are on the crystal's structure and ground state.", "The gap in r²SCAN+rVV10 is typically 20 to 30% too narrow, by our tests."], "caution": "Some of these results are doubtful; see the notes after them.", "structure": {"cell": {"a": 9.286, "b": 3.609, "c": 13.719}, "sites": [["Hf", "4c", 0.1568, 0.25, 0.05], ["Ge", "4c", 0.0659, 0.25, 0.659], ["S", "4c", 0.0151, 0.25, 0.8905], ["S", "4c", 0.171, 0.25, 0.4938], ["S", "4c", 0.2779, 0.25, 0.2139]], "relaxed_in": "r²SCAN+rVV10", "starting_structure": "a calculated one from the Alexandria database"}, "values": {"electron_frohlich_coupling": 1.55, "electron_polaron_binding_meV": 47, "electron_polaron_mass_m_e": 1.0, "hole_frohlich_coupling": 1.57, "hole_polaron_binding_meV": 49, "hole_polaron_mass_m_e": 1.3, "mean_longitudinal_polar_phonon_meV": 31}, "ground_state": {"method": "r²SCAN+rVV10", "program": "dft", "energy_above_hull_meV_per_atom": 5, "magnetic_order": "none"}, "notes_on_the_results": {"notes": ["ε∞ is 7.20 and ε₀ is 15.7, and 1/ε∞ − 1/ε₀, as a mean over directions, is 0.0716. The longitudinal polar modes that screen most lie between 23 and 41 meV.", "Electrons, at Γ: the conductivity mass is 0.61, and α uses ⟨√m⟩² = 1.0. Summed over the polar modes, α is 1.55, and with a mean phonon of 30 meV the length √(ħ/2mω) is 11.1 Å. The polaron is bound by 47.1 meV, and its mass is 1.0. With the band's anisotropy, the coupling is taken to add to the polaron's mass as α = 2.63 would in a round band. By direction and band, the masses run from about 0.21 to 4.2 or more, so one mass stands for them only roughly.", "Holes, at a point near k = (0.21, 0, 0): the conductivity mass is 0.92, and α uses ⟨√m⟩² = 1.0. Summed over the polar modes, α is 1.57, and with a mean phonon of 30 meV the length √(ħ/2mω) is 11.2 Å. The polaron is bound by 48.5 meV, and its mass is 1.3. By direction and band, the masses run from about 0.61 to 2.3 or more, so one mass stands for them only roughly.", "With so narrow a calculated gap, ε∞ and a light band's mass can be far off, and the polarons' values with them."]}, "run_times": {"this_property": ["r²SCAN+rVV10 finite-difference Γ-point phonons with their ground state (20 atoms, 60 k-points): 6.4 min on 16 vCPUs (Intel Xeon).", "r²SCAN DFPT permittivity and Born charges with their ground state (20 atoms, 60 k-points, further k-points of its own for the field's response): 2.4 min on 16 vCPUs (AMD EPYC).", "r²SCAN+rVV10 single point with band energies, 2 runs (20 atoms, 20 k-points): 20 s (bands at 99 k-points) and 30 s (bands at 56 k-points) on 16 vCPUs.", "r²SCAN+rVV10 single point with band energies, 2 runs (20 atoms, 20 k-points): 17 s (bands at 1 k-point) and 22 s (bands at 7 k-points) on 4 vCPUs (Intel Xeon).", "Together these used 2.6 vCPU-hours."]}}